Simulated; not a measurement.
{"formula": "AuSn3Te2", "space_group": "I4/mmm", "property": "optical response and colour of a metal", "method": {"name": "r²SCAN+rVV10", "program": "dft", "known_error": "In our tests on 21 metals, its reflectance near 633 nm missed the measured one by 4 percentage points in the median, but by 19 to 28 in copper, TiN and AuAl₂, and in an earlier test by 38 in VN."}, "notes": ["The spectrum is that of independent particles, without local fields or spin–orbit coupling. The free electrons' damping isn't calculated, but taken as 0.1 eV. The transitions between bands are smeared by 0.1 eV, and their lifetimes, which would smooth peaks and dips, are left out.", "A reflectance is a flat surface's at normal incidence, and the colour is that of its mirror reflection in daylight. They and ε are means over polarisations. The film is free-standing and has that mean ε, and the sunlight is AM1.5G. The sphere is far smaller than the wavelength, and a value for a range is a mean over photon energy. The dip is the lowest clear local minimum from 390 to 750 nm, and its place is only rough.", "The lowest plasmon is taken as the first energy at which ε₁ rises through zero with an ε₂ under 2, or under 5 if that zero is sharp. The strongest peak of energy loss can lie far higher. Over 8 eV ε₁ often grazes zero, so the plasmon can be many eV wide, and another zero could have counted. Its energy hasn't been tested against measurement."], "structure": {"cell": {"a": 4.289, "c": 18.23}, "sites": [["Au", "2a", 0, 0, 0], ["Sn", "2b", 0, 0, 0.5], ["Sn", "4e", 0, 0, 0.1514], ["Te", "4e", 0, 0, 0.3264]], "relaxed_in": "r²SCAN+rVV10", "starting_structure": "a calculated one from the Alexandria database"}, "values": {"unscreened_plasma_energy_of_free_electrons_eV": 5.4, "least_unscreened_plasma_energy_over_polarisations_eV": 5.16, "polarisation_of_plasmon_and_onset": "along c", "lowest_plasmon_eV": 14.98, "interband_onset_eV": null, "reflectance_percent": {"450 nm": 73, "550 nm": 71, "633 nm": 66, "650 nm": 66}, "permittivity_at_633_nm": {"ε1": -8.2, "ε2": 30}, "dip_in_reflectance": {"wavelength_nm": 630, "reflectance_percent": 66}, "interband_ε2": {"0.5 eV": 53, "0.75 eV": 43, "1 eV": 47, "1.25 eV": 51, "1.5 eV": 47, "2 eV": 30, "3 eV": 12, "5 eV": 4.5}, "plasmonic_quality_−ε1/ε2_at_633_nm": 0.28, "colour_CIELAB": {"L*": 87, "a*": -2, "b*": -2, "C*": 3}, "sunlight_absorbed_by_an_opaque_piece_percent": 30, "daylight_through_a_10_nm_film_percent": 13, "width_of_hyperbolic_range_eV": 0.0, "absorption_of_a_small_sphere_in_water_um2_per_um3": {"400 to 700 nm": 10, "700 to 1350 nm": 2.9}, "mean_interband_ε2_from_800_to_2500_nm": 48}, "ground_state": {"method": "r²SCAN+rVV10", "program": "dft", "energy_above_hull_meV_per_atom": 77, "magnetic_order": "none"}, "notes_on_the_results": {"notes": ["The free electrons' plasma energy is 5.40 eV (5.2 across c and 5.9 along c). The plasmon is given for light polarised along c, where the crystal conducts best. With the transitions between bands, the lowest plasmon lies at 14.98 eV, where that polarisation's ε₁ rises through zero and ε₂, with the free electrons' part, is 0.47.", "Up to 8 eV, the mean ε₂ of the transitions between bands has a local peak of 52 at 1.3 eV. For light polarised along c, the ε₂ of the transitions between bands is already over 1 at 0.3 eV, the lowest energy that is looked at, so no onset is given. A clear window, in which it stays under 1 just above the plasmon, is looked for only where the plasmon lies under 5 eV.", "At 633 nm, depending on the polarisation, it reflects 64% across c and 71% along c, a contrast of 7 points.", "The absorption of a small sphere of it in water has no strong, clear peak between 0.5 and 5 eV, but rises to 111 μm² per μm³ by 5 eV. The sphere's plasmon needs ε₁ near −3.5 and a small ε₂.", "From 0.83 eV to 1.35 eV, ε₁ is negative for one polarisation and positive for another. But to count as hyperbolic it has to be larger in size than ε₂ in both, and no such range is 0.05 eV wide. Within that stretch it comes nearest at 1.08 eV, where ε is 8.6 + 48i across c and −18 + 52i along c."]}, "run_times": {"this_property": ["r²SCAN+rVV10 single point with independent-particle optics (6 atoms, 400 k-points, 200-point k-mesh for the optics, 95 bands, k·p interpolation between the k-points): 55 s on 4 vCPUs (AMD EPYC)."]}}